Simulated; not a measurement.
{"material": "amorphous In₇₄Ga₂₆ oxide", "family": "amorphous oxide semiconductors", "design": {"base": "In", "second": "Ga", "second_percent": 26, "third": null, "third_percent": 0, "fourth": null, "fourth_percent": 0}, "nominal_atomic_percent": {"Ga": 10.4, "In": 29.6, "O": 60.0}, "method": "One cell of this glass, which learned potentials quenched from the melt and DFT then relaxed. One cell's values scatter about the glass's. Springs kept the hot anions from pairing. So fast a quench leaves more disorder than a real glass has, and the composition may really crystallise or unmix. VASP then calculated the cells in r²SCAN+rVV10 at one k-point, without spin. A cell counts as relaxed if no force is over 0.15 eV/Å. A learned potential proposes how the ions follow a strain or a field, and directions in which it slides are pinned. That can leave one cell's modulus a fifth too high. The moduli are Voigt's averages, an upper bound. Neighbours are counted within 1.32 times the cation's usual distance to its three nearest anions, and their means are over the cations. The mean bond length averages each kind of bond's median. The formation energy is from the elements' crystals and molecules, whose runs had their own cutoff and k-meshes, with no correction. The electrons' responses are plain r²SCAN's. ε∞ is from our DFT code, by perturbation theory on a 3×3×3 mesh, with the cells as VASP had relaxed them. The ions' part of κ is VASP's, with Born charges from a finite field at one k-point. The spectrum is VASP's, of independent electrons on a 3×3×3 mesh, with the empty bands raised by HSE06's shift. Tauc's line is fitted where α is 30,000 to 200,000 per cm, and no gap is given where it ends well below the cells' lowest transitions. The index is at 633 nm, from our DFT code's ε∞, with that spectrum's dispersion.", "check_against_measurements": {"summary": "Against measurements on dense films and bulk glasses of oxides and oxynitrides, this method's mean error, and its root-mean-square error in a change, were: density 1% low and 5% (45 cases); Young's modulus 18% low and 21% (29 cases); index 1% high and 3% (34 cases); dielectric constant κ 3% low and 37% (76 cases); Tauc gap 13% low and 23% (31 cases, and 1 with no value). Over amorphous materials of all sorts, they were 1% high and 2% for 50 bond lengths, and 1% high and 13% for 53 coordination numbers. No formation energy or thermal conductivity was compared. Those cases had ε∞ from VASP's finite field at one k-point, so the index and κ with our DFT code's ε∞ haven't been compared with measurements.", "properties": {"density": {"bar": "met", "least_change_taken_as_resolved": "12%"}, "Young's modulus": {"bar": "missed, with an error in a change of 21% (23% among films), against a bar of 11% and 64% for predicting no change", "least_change_taken_as_resolved": "26%"}, "refractive index": {"bar": "missed, with an error in a change of 4.1% among films, against a bar of 3.5% and 19% for predicting no change", "least_change_taken_as_resolved": "7%"}, "dielectric constant κ": {"bar": "missed, with an error in a change of 37% (45% among films), against a bar of 15% and 90% for predicting no change", "least_change_taken_as_resolved": "57%"}, "mean bond length": {"bar": "missed, with an error in a change of 2.7% among films, against a bar of 2% and 22% for predicting no change", "least_change_taken_as_resolved": "4%"}, "mean coordination number": {"bar": "missed, with an error in a change of 13% (15% among films), against a bar of 10% and 69% for predicting no change", "least_change_taken_as_resolved": "17%"}}}, "atoms_in_the_cell": {"Ga": 11, "In": 29, "O": 60}, "density_g_per_cm3": 6.55, "youngs_modulus_gpa": 123.581, "mean_coordination": 5.35, "mean_bond_length_angstrom": 2.101, "formation_energy_ev_per_atom": -1.868, "static_dielectric_constant": 14.877, "refractive_index": 2.129, "bulk_modulus_gpa": 125.034, "shear_modulus_gpa": 46.276, "electronic_dielectric_constant": 4.285, "hse06_gap_between_levels_at_gamma_ev": 2.304, "failures": [], "structure_from_the_learned_potential": {"cubic_cell_side_angstrom": 10.871, "positions_angstrom": {"Ga": [[5.64, 6.389, 4.212], [4.436, 2.357, 0.098], [5.35, 9.544, 3.825], [2.337, 4.97, 0.651], [0.097, 6.823, 9.217], [4.649, 3.925, 4.711], [8.1, 6.847, 10.542], [2.893, 2.577, 6.97], [8.05, 3.982, 5.004], [9.204, 6.822, 3.07], [0.259, 9.964, 10.652]], "In": [[7.311, 6.648, 7.038], [0.554, 3.424, 4.518], [8.953, 9.365, 8.263], [5.479, 7.138, 1.311], [0.651, 9.487, 3.325], [2.938, 7.778, 9.851], [3.824, 0.174, 8.913], [10.309, 6.34, 5.796], [8.621, 4.187, 8.763], [8.476, 9.448, 4.999], [7.201, 4.324, 1.573], [4.192, 8.377, 6.719], [10.371, 4.508, 1.23], [6.143, 1.471, 2.878], [1.263, 10.285, 7.037], [8.956, 1.569, 6.974], [3.233, 9.935, 1.346], [8.464, 9.613, 1.544], [0.777, 2.425, 9.104], [5.843, 3.13, 7.607], [6.307, 9.471, 9.842], [1.559, 1.93, 1.157], [3.051, 0.677, 4.289], [5.975, 0.335, 6.295], [5.009, 5.358, 9.537], [2.192, 6.61, 3.698], [9.261, 1.596, 3.22], [2.448, 5.614, 6.991], [7.566, 1.518, 10.612]], "O": [[0.637, 6.683, 7.491], [10.302, 10.867, 7.633], [6.79, 10.651, 4.273], [8.668, 3.481, 0.27], [9.147, 6.214, 1.317], [0.244, 0.953, 10.595], [1.987, 9.414, 10.673], [10.462, 8.607, 9.511], [5.365, 9.743, 7.938], [10.767, 7.518, 3.975], [0.919, 3.688, 10.815], [2.743, 9.265, 8.09], [10.472, 9.507, 1.436], [5.628, 0.616, 10.132], [3.188, 0.96, 10.839], [4.041, 5.399, 3.792], [7.491, 7.827, 8.875], [6.015, 2.611, 1.064], [9.579, 2.624, 5.128], [4.595, 8.697, 0.051], [2.064, 2.241, 5.306], [4.652, 2.179, 4.158], [1.499, 6.314, 10.248], [10.096, 2.992, 7.962], [8.978, 7.979, 6.432], [4.389, 10.113, 5.322], [6.62, 5.953, 2.655], [3.205, 3.339, 1.167], [6.615, 5.022, 8.201], [7.574, 2.34, 8.694], [4.692, 10.77, 2.582], [1.181, 5.21, 5.186], [1.902, 0.395, 2.532], [2.081, 1.137, 8.016], [9.256, 5.249, 4.061], [1.985, 3.822, 7.992], [5.986, 7.54, 5.721], [9.392, 5.93, 9.558], [5.044, 7.92, 3.197], [4.663, 3.341, 9.418], [3.882, 6.049, 0.337], [1.294, 5.347, 2.156], [6.629, 5.72, 10.85], [0.003, 2.781, 2.552], [1.645, 10.155, 5.081], [8.714, 5.078, 6.618], [2.351, 8.441, 2.644], [7.651, 3.02, 3.284], [3.942, 6.689, 8.302], [7.894, 10.548, 6.773], [4.087, 4.022, 6.476], [9.829, 10.653, 3.995], [4.506, 1.486, 7.261], [7.918, 0.725, 1.777], [6.324, 4.782, 5.092], [7.237, 8.258, 0.597], [2.917, 7.174, 5.654], [8.262, 10.406, 10.101], [7.095, 2.326, 6.073], [8.161, 8.338, 3.256]]}}, "structure_relaxed_by_dft": {"cubic_cell_side_angstrom": 10.863, "positions_angstrom": {"Ga": [[5.645, 6.389, 4.212], [4.439, 2.344, 0.095], [5.335, 9.533, 3.82], [2.343, 4.964, 0.658], [0.105, 6.816, 9.207], [4.654, 3.916, 4.713], [8.104, 6.856, 10.539], [2.881, 2.574, 6.957], [8.047, 3.965, 5.011], [9.182, 6.806, 3.072], [0.236, 9.954, 10.642]], "In": [[7.309, 6.638, 7.035], [0.552, 3.452, 4.481], [8.931, 9.36, 8.25], [5.482, 7.132, 1.314], [0.642, 9.474, 3.322], [2.934, 7.779, 9.831], [3.816, 0.174, 8.905], [10.308, 6.335, 5.796], [8.61, 4.178, 8.77], [8.454, 9.431, 5.007], [7.203, 4.322, 1.578], [4.206, 8.372, 6.72], [10.365, 4.51, 1.22], [6.14, 1.466, 2.87], [1.253, 10.254, 7.045], [8.953, 1.564, 6.967], [3.224, 9.924, 1.337], [8.451, 9.602, 1.591], [0.781, 2.421, 9.096], [5.837, 3.134, 7.601], [6.304, 9.473, 9.84], [1.55, 1.929, 1.154], [3.036, 0.68, 4.286], [5.965, 0.352, 6.274], [5.011, 5.357, 9.536], [2.211, 6.604, 3.695], [9.253, 1.596, 3.224], [2.461, 5.608, 6.983], [7.571, 1.517, 10.602]], "O": [[0.658, 6.692, 7.479], [10.286, 10.857, 7.622], [6.784, 10.644, 4.264], [8.666, 3.48, 0.262], [9.152, 6.225, 1.305], [0.224, 0.955, 10.589], [1.976, 9.411, 10.654], [10.444, 8.597, 9.49], [5.37, 9.748, 7.934], [10.741, 7.519, 3.985], [0.924, 3.688, 10.804], [2.747, 9.249, 8.08], [10.456, 9.461, 1.435], [5.621, 0.628, 10.142], [3.168, 0.957, 10.82], [4.051, 5.38, 3.764], [7.477, 7.816, 8.875], [6.016, 2.621, 1.07], [9.594, 2.603, 5.125], [4.588, 8.693, 0.044], [2.077, 2.275, 5.274], [4.677, 2.151, 4.194], [1.505, 6.311, 10.252], [10.08, 2.986, 7.97], [8.977, 7.974, 6.443], [4.373, 10.107, 5.321], [6.654, 5.961, 2.666], [3.21, 3.329, 1.178], [6.615, 5.02, 8.202], [7.558, 2.329, 8.682], [4.687, 10.764, 2.566], [1.195, 5.219, 5.185], [1.891, 0.391, 2.527], [2.068, 1.126, 7.999], [9.271, 5.212, 4.044], [1.976, 3.824, 7.991], [6.007, 7.563, 5.707], [9.394, 5.919, 9.55], [5.015, 7.906, 3.19], [4.651, 3.344, 9.408], [3.888, 6.046, 0.345], [1.291, 5.335, 2.17], [6.631, 5.717, 10.849], [10.858, 2.776, 2.534], [1.61, 10.177, 5.078], [8.716, 5.073, 6.612], [2.343, 8.432, 2.64], [7.637, 3.017, 3.287], [3.954, 6.689, 8.292], [7.875, 10.543, 6.765], [4.087, 4.031, 6.48], [9.787, 10.619, 3.955], [4.5, 1.488, 7.257], [7.913, 0.725, 1.77], [6.322, 4.794, 5.111], [7.223, 8.268, 0.61], [2.956, 7.161, 5.639], [8.262, 10.402, 10.08], [7.098, 2.342, 6.06], [8.121, 8.314, 3.277]]}}, "run_times": ["r²SCAN response to a field in our DFT code, 4 runs (100 atoms): 26 to 32 s each on one H100."]}